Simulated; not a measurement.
{"formula": "CaSc2O4", "space_group": "Cmcm", "property": "Seebeck coefficient against doping and temperature", "of": {"carriers": "holes"}, "method": {"name": "Boltzmann equation at a constant relaxation time, on r²SCAN's bands with spin–orbit coupling", "program": "The DFT code and BoltzTraP2 26.3.1", "known_error": "In our only tests with gaps over 1 eV in r²SCAN, on three oxides and TiCoSb, whose gaps reach 2.2 eV, it fell short of all 14 measured coefficients, typically by a third. Our checks add no k-points between the lines that a note describes, so a value can occasionally be off by several times what they show, above all where many bands cross near an edge, as in a supercell."}, "notes": ["Each mass is that of one parabolic band with as many holes and the same conductivity or Seebeck coefficient.", "The values without an axis are for grains of all orientations side by side.", "While one sign of carrier conducts, the coefficient depends on how the relaxation time changes with energy, and not on its length. The second set of values has scattering in proportion to the density of states, which in doped crystals missed measurements by more, nearly always falling short, and sometimes had the wrong sign.", "Doping only moves the Fermi level in the static crystal's bands, which is crude at 10²¹ per cm³. Phonon drag and polarons are left out, and whether the crystal can be so doped or so heated isn't calculated.", "The remaining notes are on the crystal's structure and ground state.", "The gap in r²SCAN is typically 20 to 30% too narrow, by our tests."], "caution": "Some of these results are doubtful; see the notes after them.", "values": {"net_doping_per_cm3": [1e+18, 1e+19, 1e+20, 1e+21], "seebeck_coefficient_microvolt_per_K": {"300 K": [645, 447, 252, 84], "600 K": [729, 530, 333, 150], "900 K": [784, 586, 388, 200]}, "seebeck_coefficient_with_scattering_by_density_of_states_microvolt_per_K": {"300 K": [605, 407, 214, 47], "600 K": [681, 482, 285, 99], "900 K": [728, 530, 332, 142]}, "seebeck_coefficient_by_axis_microvolt_per_K": {"a": {"300 K": [704, 506, 309, 129], "600 K": [802, 604, 406, 216], "900 K": [858, 660, 462, 267]}, "b": {"300 K": [657, 459, 263, 84], "600 K": [733, 535, 338, 151], "900 K": [799, 600, 403, 218]}, "c": {"300 K": [638, 439, 244, 76], "600 K": [715, 517, 320, 134], "900 K": [762, 564, 366, 175]}}, "conductivity_over_relaxation_time_1e18_per_ohm_m_s": {"300 K": [0.015, 0.15, 1.4, 12], "600 K": [0.012, 0.12, 1.2, 10], "900 K": [0.0097, 0.097, 0.96, 8.8]}, "conductivity_over_relaxation_time_by_axis_1e18_per_ohm_m_s": {"a": {"300 K": [0.0034, 0.034, 0.35, 4.7], "600 K": [0.0046, 0.046, 0.47, 5.3], "900 K": [0.0054, 0.054, 0.54, 5.7]}, "b": {"300 K": [0.0048, 0.048, 0.47, 4.4], "600 K": [0.0041, 0.041, 0.4, 3.6], "900 K": [0.0035, 0.035, 0.34, 3.2]}, "c": {"300 K": [0.036, 0.36, 3.5, 27], "600 K": [0.027, 0.27, 2.6, 22], "900 K": [0.02, 0.2, 2.0, 17]}}, "fermi_level_below_the_valence_band_top_eV": {"300 K": [-0.13, -0.07, -0.01, 0.09], "600 K": [-0.32, -0.2, -0.08, 0.06], "900 K": [-0.54, -0.36, -0.18, 0.02]}, "conductivity_mass_in_electron_masses": {"300 K": [1.9, 1.9, 1.9, 2.3], "600 K": [2.4, 2.4, 2.4, 2.7], "900 K": [2.9, 2.9, 2.9, 3.2]}, "seebeck_mass_in_electron_masses": {"300 K": [3.2, 3.2, 3.2, 2.9], "600 K": [3.1, 3.1, 3.1, 3.1], "900 K": [3.2, 3.2, 3.2, 3.2]}, "highest_power_factor_over_relaxation_time_1e10_W_per_m_K2_s": {"300 K": 11, "600 K": 23, "900 K": 35}, "doping_at_that_power_factor_per_cm3": {"300 K": 3e+20, "600 K": 8e+20, "900 K": 1e+21}, "seebeck_coefficient_at_that_power_factor_microvolt_per_K": {"300 K": 160, "600 K": 164, "900 K": 200}, "gap_of_these_bands_eV": 3.31}, "structure": {"cell": {"a": 3.111, "b": 10.277, "c": 10.363}, "sites": [["Ca", "4c", 0, 0.1121, 0.25], ["Sc", "8f", 0, 0.3663, 0.0724], ["O", "4a", 0, 0, 0], ["O", "4c", 0, 0.4505, 0.25], ["O", "8f", 0, 0.2657, 0.61]], "relaxed_in": "r²SCAN", "starting_structure": "a calculated one from the Alexandria database"}, "ground_state": {"method": "r²SCAN", "program": "dft", "energy_above_hull_meV_per_atom": 16, "magnetic_order": "none"}, "notes_on_the_results": {"notes": ["The bands have a gap of 3.31 eV, against a gap of 3.32 eV without spin–orbit coupling.", "Within 0.3 eV of their top, the valence bands have maxima at Γ (one valley) and at Γ (one valley, 0.21 eV lower).", "The sums count the calculated bands' states within 1.2 eV of the band edges, with BoltzTraP2's limit on the Fermi function's argument (fd._FD_XMAX) set to 60. For the second set, our script finds the mean squared velocity at each energy in bins of 0.005 meV, on up to eight randomly shifted k-meshes.", "BoltzTraP2 interpolated the bands from 655 k-points that symmetry leaves distinct, and misses further points near the edges by about 1 meV. The crystal's lattice planes lie up to 10.4 Å apart, so each k-point near a band edge was put on a line of 12 across the zone, at right angles to those planes. As a check, the sums were repeated with lines of half as many, and with a Fourier series that is smoother from one line to the next, each time with other random shifts. That changes the given tables of Seebeck coefficients and conductivities by 2% or less, with a coefficient's size taken as at least 86 μV/K and at most 500.", "The highest power factor is sought among the dopings of 10¹⁷ to 10²¹ per cm³ that give the coefficient the carriers' own sign, and leave the Fermi level within 0.5 eV of the gap. At 900 K it is still rising at one of those limits.", "The remaining notes are on the crystal's structure and ground state.", "The crystal lies 16 meV per atom above another structure of this formula, a measured one (COD 1528585) in space group Pnma."]}, "run_times": {"this_property": ["r²SCAN+SOC single point with band energies, 3 runs (14 atoms, 80 k-points): from 17 s (bands at 54 k-points) to 28 s (bands at 157 k-points) on 16 vCPUs (AMD EPYC), summing to 64 s.", "r²SCAN+SOC single point with band energies, 2 runs (14 atoms, 80 k-points): 37 s (bands at 201 k-points) and 92 s (bands at 202 k-points) on 16 vCPUs (Intel Xeon).", "BoltzTraP2, band interpolation and Boltzmann transport, 3 runs (14 atoms, 12 bands): from 20 s (462 irreducible k-points) to 25 s (655 irreducible k-points) on 4 vCPUs (AMD EPYC), summing to 65 s.", "BoltzTraP2, band interpolation and search for valleys (14 atoms, 12 bands, 258 irreducible k-points): 4 s on 4 vCPUs (AMD EPYC).", "Together these used 56 vCPU-minutes."]}}